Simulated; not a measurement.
{"material": "Ag(111) on TiSi₂(001) (C54 structure)", "family": "metal films on silicides and a germanide", "design": {"metal": "Ag(111)", "substrate": "TiSi2(001)"}, "interface": "Ag(111) on TiSi₂(001) (C54 structure)", "metal_structure": "fcc", "model": "A clean film on a clean face, at 0 K. It is strained to a common cell with at least six of its atoms to a layer, and never to a smaller one or a multiple of that, even where the two lattices match, so it usually meets the face at many different sites. The work of adhesion is the work to part them, or twice the metal's surface energy if that is less. The contact angle follows from it by the Young–Dupré equation.", "method": "r²SCAN+rVV10 with PAW at 450 eV, in the DFT code. The learned potential PET-MAD searched for the face's reconstruction and the film's placing, and DFT relaxed the lowest that it found, with the ceramic's lower half held and the film's outer layers rigid. There is no dipole correction. Each material's crystal and surface energy, and an insulator's band edges, were calculated once beforehand, and aren't among this design's timed runs.", "check_against_measurements": {"summary": "No measurement of wetting was found for these crystals, so the values are unchecked. On insulating oxides and halides, the same method's changes were 0.73 J/m² off, against 0.84 for predicting none.", "properties": {}}, "work_of_adhesion_J_per_m2": 2.07, "work_to_part_J_per_m2": 2.07, "work_to_part_before_sides_relax_J_per_m2": 2.17, "work_to_part_by_PET_MAD_J_per_m2": 1.72, "contact_angle_degrees": 48, "metal_surface_energy_J_per_m2": 1.24, "ceramic_surface_energy_mean_of_both_faces_J_per_m2": 2.26, "first_layer_above_highest_ceramic_atom_angstrom": 2.31, "first_layer_to_nearest_ceramic_atom": {"Ag–Si": {"least_angstrom": 2.6, "mean_angstrom": 2.72}, "Ag–Ti": {"least_angstrom": 2.82, "mean_angstrom": 2.92}}, "in_the_top_angstrom_of_a_cell_of_the_bare_face": "1 Ti and 2 Si", "area_angstrom2": 117.5, "film_principal_strains": [0.0684, -0.0442], "angle_as_laid_between_film_shortest_in_plane_bond_and_face_shortest_repeat_degrees": 27.0, "k_mesh": [5, 1, 1], "crystals": ["TiSi₂ is indexed in Fddd, with a = 4.771 Å, b = 8.210 Å, c = 8.514 Å, as DFT relaxed it. It started from the Crystallography Open Database's entry 1532210, which PET-MAD relaxed first."], "structure_relaxed_by_PET_MAD": {"cell_angstrom": [[2.397, 4.125, 0.0], [-21.296, 12.375, 0.0], [0.0, 0.0, 26.857]], "elements": ["Si", "Si", "Si", "Si", "Si", "Si", "Si", "Si", "Si", "Si", "Si", "Si", "Ti", "Ti", "Ti", "Ti", "Ti", "Ti", "Ti", "Ti", "Ti", "Ti", "Ti", "Ti", "Si", "Si", "Si", "Si", "Si", "Si", "Si", "Si", "Si", "Si", "Si", "Si", "Ti", "Ti", "Ti", "Ti", "Ti", "Ti", "Si", "Si", "Si", "Si", "Si", "Si", "Si", "Si", "Si", "Si", "Si", "Si", "Ti", "Ti", "Ti", "Ti", "Ti", "Ti", "Si", "Si", "Si", "Si", "Si", "Si", "Si", "Si", "Si", "Si", "Si", "Si", "Ag", "Ag", "Ag", "Ag", "Ag", "Ag", "Ag", "Ag", "Ag", "Ag", "Ag", "Ag", "Ag", "Ag", "Ag", "Ag", "Ag", "Ag", "Ag", "Ag", "Ag", "Ag", "Ag", "Ag", "Ag", "Ag", "Ag", "Ag", "Ag", "Ag", "Ag", "Ag", "Ag", "Ag", "Ag", "Ag", "Ag", "Ag", "Ag", "Ag", "Ag", "Ag", "Ag", "Ag", "Ag", "Ag", "Ag", "Ag", "Ag", "Ag", "Ag", "Ag", "Ag", "Ag", "Ag", "Ag", "Ag", "Ag", "Ag", "Ag", "Ag", "Ag", "Ag", "Ag"], "positions_angstrom": [[-12.979, 8.857, 5.513], [-15.329, 12.982, 5.513], [-5.88, 4.732, 5.513], [-8.231, 8.857, 5.513], [-20.077, 12.982, 5.513], [-1.132, 4.732, 5.513], [-13.02, 11.768, 5.513], [-17.768, 11.768, 5.513], [-5.922, 7.643, 5.513], [-10.67, 7.643, 5.513], [1.177, 3.518, 5.513], [-3.571, 3.518, 5.513], [-15.373, 10.312, 5.5], [-17.724, 14.437, 5.5], [-8.274, 6.187, 5.5], [-10.625, 10.312, 5.5], [-1.176, 2.062, 5.5], [-3.527, 6.187, 5.5], [-12.999, 10.312, 7.63], [-17.746, 10.312, 7.63], [-5.9, 6.187, 7.63], [-10.648, 6.187, 7.63], [1.198, 2.062, 7.63], [-3.549, 2.062, 7.63], [-15.394, 11.704, 7.63], [-17.744, 15.828, 7.63], [-8.295, 7.579, 7.63], [-10.646, 11.704, 7.63], [-1.196, 3.454, 7.63], [-3.547, 7.579, 7.63], [-10.604, 8.92, 7.63], [-15.351, 8.92, 7.63], [-3.505, 4.796, 7.63], [-8.253, 4.796, 7.63], [-17.702, 13.045, 7.63], [-1.154, 0.671, 7.63], [-11.828, 8.23, 9.789], [-14.178, 12.356, 9.789], [-4.716, 4.142, 9.788], [-7.074, 8.248, 9.783], [-18.92, 12.371, 9.783], [0.03, 4.138, 9.788], [-11.783, 10.958, 9.761], [-16.533, 10.973, 9.758], [-4.659, 6.864, 9.769], [-9.418, 6.844, 9.772], [-18.869, 15.119, 9.75], [-2.309, 2.746, 9.75], [-14.236, 9.622, 9.752], [-16.576, 13.747, 9.749], [-7.13, 5.526, 9.767], [-9.491, 9.631, 9.766], [-0.013, 1.396, 9.755], [-2.368, 5.538, 9.755], [-11.867, 12.331, 11.847], [-16.584, 12.349, 11.854], [-4.656, 8.272, 11.876], [-9.485, 8.224, 11.879], [2.427, 4.141, 11.852], [-2.28, 4.165, 11.839], [-11.932, 9.658, 11.909], [-16.592, 9.693, 11.928], [-4.739, 5.573, 11.953], [-9.589, 5.53, 11.92], [-18.905, 13.871, 11.907], [-2.331, 1.5, 11.934], [-14.218, 10.876, 11.93], [-16.547, 14.999, 11.905], [-6.941, 6.839, 11.914], [-9.4, 10.92, 11.946], [0.04, 2.675, 11.924], [-2.208, 6.839, 11.905], [-13.792, 15.006, 14.339], [-13.693, 12.202, 14.209], [-16.509, 16.501, 14.132], [-16.345, 13.7, 14.365], [-19.219, 17.997, 14.344], [-19.064, 15.174, 14.365], [-21.915, 19.518, 14.332], [-21.716, 16.671, 14.197], [-24.525, 21.096, 14.345], [-24.459, 18.264, 14.167], [-27.156, 22.688, 14.095], [-27.068, 19.834, 14.369], [-29.789, 24.281, 14.342], [-29.646, 21.414, 14.371], [-32.402, 25.847, 14.332], [-32.252, 22.989, 14.173], [-15.326, 12.349, 16.66], [-12.812, 13.644, 16.653], [-18.029, 13.874, 16.668], [-15.498, 15.196, 16.65], [-20.719, 15.427, 16.668], [-18.139, 16.706, 16.632], [-23.376, 16.97, 16.574], [-20.852, 18.25, 16.669], [-26.014, 18.504, 16.663], [-23.51, 19.786, 16.675], [-28.691, 20.057, 16.68], [-26.182, 21.376, 16.632], [-31.347, 21.654, 16.652], [-28.786, 22.91, 16.651], [-33.971, 23.196, 16.614], [-31.461, 24.468, 16.66], [-14.492, 13.846, 19.004], [-14.359, 11.01, 19.004], [-17.154, 15.393, 19.004], [-17.021, 12.557, 19.004], [-19.816, 16.94, 19.004], [-19.683, 14.104, 19.004], [-22.478, 18.487, 19.004], [-22.345, 15.651, 19.004], [-25.14, 20.034, 19.004], [-25.007, 17.198, 19.004], [-27.801, 21.58, 19.004], [-27.669, 18.744, 19.004], [-30.463, 23.127, 19.004], [-30.331, 20.291, 19.004], [-33.125, 24.674, 19.004], [-32.993, 21.838, 19.004], [-13.693, 15.221, 21.357], [-13.56, 12.385, 21.357], [-16.355, 16.768, 21.357], [-16.222, 13.932, 21.357], [-19.017, 18.315, 21.357], [-18.884, 15.479, 21.357], [-21.678, 19.862, 21.357], [-21.546, 17.026, 21.357], [-24.34, 21.408, 21.357], [-24.208, 18.573, 21.357], [-27.002, 22.955, 21.357], [-26.87, 20.119, 21.357], [-29.664, 24.502, 21.357], [-29.532, 21.666, 21.357], [-32.326, 26.049, 21.357], [-32.194, 23.213, 21.357]]}, "structure_relaxed_by_DFT": {"cell_angstrom": [[2.397, 4.125, 0.0], [-21.296, 12.375, 0.0], [0.0, 0.0, 26.857]], "elements": ["Si", "Si", "Si", "Si", "Si", "Si", "Si", "Si", "Si", "Si", "Si", "Si", "Ti", "Ti", "Ti", "Ti", "Ti", "Ti", "Ti", "Ti", "Ti", "Ti", "Ti", "Ti", "Si", "Si", "Si", "Si", "Si", "Si", "Si", "Si", "Si", "Si", "Si", "Si", "Ti", "Ti", "Ti", "Ti", "Ti", "Ti", "Si", "Si", "Si", "Si", "Si", "Si", "Si", "Si", "Si", "Si", "Si", "Si", "Ti", "Ti", "Ti", "Ti", "Ti", "Ti", "Si", "Si", "Si", "Si", "Si", "Si", "Si", "Si", "Si", "Si", "Si", "Si", "Ag", "Ag", "Ag", "Ag", "Ag", "Ag", "Ag", "Ag", "Ag", "Ag", "Ag", "Ag", "Ag", "Ag", "Ag", "Ag", "Ag", "Ag", "Ag", "Ag", "Ag", "Ag", "Ag", "Ag", "Ag", "Ag", "Ag", "Ag", "Ag", "Ag", "Ag", "Ag", "Ag", "Ag", "Ag", "Ag", "Ag", "Ag", "Ag", "Ag", "Ag", "Ag", "Ag", "Ag", "Ag", "Ag", "Ag", "Ag", "Ag", "Ag", "Ag", "Ag", "Ag", "Ag", "Ag", "Ag", "Ag", "Ag", "Ag", "Ag", "Ag", "Ag", "Ag", "Ag"], "positions_angstrom": [[-12.979, 8.857, 5.513], [-15.329, 12.982, 5.513], [-5.88, 4.732, 5.513], [-8.231, 8.857, 5.513], [-20.077, 12.982, 5.513], [-1.132, 4.732, 5.513], [-13.02, 11.768, 5.513], [-17.768, 11.768, 5.513], [-5.922, 7.643, 5.513], [-10.67, 7.643, 5.513], [1.177, 3.518, 5.513], [-3.571, 3.518, 5.513], [-15.373, 10.312, 5.5], [-17.724, 14.437, 5.5], [-8.274, 6.187, 5.5], [-10.625, 10.312, 5.5], [-1.176, 2.062, 5.5], [-3.527, 6.187, 5.5], [-12.999, 10.312, 7.63], [-17.746, 10.312, 7.63], [-5.9, 6.187, 7.63], [-10.648, 6.187, 7.63], [1.198, 2.062, 7.63], [-3.549, 2.062, 7.63], [-15.394, 11.704, 7.63], [-17.744, 15.828, 7.63], [-8.295, 7.579, 7.63], [-10.646, 11.704, 7.63], [-1.196, 3.454, 7.63], [-3.547, 7.579, 7.63], [-10.604, 8.92, 7.63], [-15.351, 8.92, 7.63], [-3.505, 4.796, 7.63], [-8.253, 4.796, 7.63], [-17.702, 13.045, 7.63], [-1.154, 0.671, 7.63], [-11.837, 8.229, 9.803], [-14.185, 12.348, 9.814], [-4.711, 4.148, 9.804], [-7.076, 8.25, 9.796], [-18.922, 12.373, 9.815], [0.034, 4.151, 9.816], [-11.782, 10.941, 9.776], [-16.531, 10.955, 9.763], [-4.656, 6.863, 9.794], [-9.416, 6.833, 9.796], [-18.87, 15.114, 9.755], [-2.313, 2.755, 9.765], [-14.235, 9.623, 9.766], [-16.577, 13.756, 9.755], [-7.133, 5.542, 9.795], [-9.495, 9.638, 9.791], [-0.017, 1.417, 9.762], [-2.37, 5.563, 9.776], [-11.902, 12.323, 11.883], [-16.607, 12.345, 11.871], [-4.653, 8.277, 11.922], [-9.5, 8.225, 11.919], [2.446, 4.148, 11.87], [-2.242, 4.181, 11.88], [-11.992, 9.624, 11.924], [-16.604, 9.682, 11.937], [-4.747, 5.533, 11.974], [-9.644, 5.492, 11.945], [-18.894, 13.887, 11.932], [-2.284, 1.51, 11.964], [-14.26, 10.871, 11.962], [-16.56, 14.98, 11.928], [-6.905, 6.884, 11.944], [-9.407, 10.965, 11.968], [0.055, 2.684, 11.936], [-2.149, 6.883, 11.93], [-13.771, 15.003, 14.322], [-13.667, 12.193, 14.244], [-16.507, 16.495, 14.167], [-16.331, 13.686, 14.358], [-19.244, 17.991, 14.331], [-19.082, 15.178, 14.363], [-21.947, 19.527, 14.332], [-21.744, 16.669, 14.231], [-24.542, 21.077, 14.363], [-24.494, 18.266, 14.13], [-27.169, 22.683, 14.039], [-27.092, 19.844, 14.384], [-29.786, 24.283, 14.357], [-29.642, 21.388, 14.382], [-32.383, 25.827, 14.33], [-32.238, 22.978, 14.136], [-15.32, 12.358, 16.63], [-12.799, 13.654, 16.617], [-18.015, 13.892, 16.629], [-15.48, 15.206, 16.615], [-20.714, 15.439, 16.638], [-18.135, 16.724, 16.596], [-23.38, 16.996, 16.539], [-20.849, 18.273, 16.633], [-26.006, 18.526, 16.623], [-23.506, 19.798, 16.649], [-28.689, 20.068, 16.662], [-26.181, 21.402, 16.59], [-31.339, 21.67, 16.613], [-28.774, 22.926, 16.611], [-33.954, 23.199, 16.588], [-31.457, 24.472, 16.632], [-14.493, 13.844, 18.918], [-14.36, 11.008, 18.918], [-17.154, 15.391, 18.918], [-17.022, 12.555, 18.918], [-19.816, 16.938, 18.918], [-19.684, 14.102, 18.918], [-22.478, 18.484, 18.918], [-22.346, 15.648, 18.918], [-25.14, 20.031, 18.918], [-25.008, 17.195, 18.918], [-27.802, 21.578, 18.918], [-27.67, 18.742, 18.918], [-30.464, 23.125, 18.918], [-30.332, 20.289, 18.918], [-33.126, 24.672, 18.918], [-32.994, 21.836, 18.918], [-13.694, 15.219, 21.271], [-13.561, 12.383, 21.271], [-16.356, 16.766, 21.271], [-16.223, 13.93, 21.271], [-19.018, 18.312, 21.271], [-18.885, 15.477, 21.271], [-21.679, 19.859, 21.271], [-21.547, 17.024, 21.271], [-24.341, 21.406, 21.271], [-24.209, 18.57, 21.271], [-27.003, 22.953, 21.271], [-26.871, 20.117, 21.271], [-29.665, 24.5, 21.271], [-29.533, 21.664, 21.271], [-32.327, 26.047, 21.271], [-32.195, 23.211, 21.271]]}, "run_times": ["search of a film's placings with PET-MAD (136 atoms): 84 s on 16 vCPUs (AMD EPYC).", "r²SCAN+rVV10 relaxation of a slab, 5 runs (64 to 136 atoms): 47 to 277 s each on 16 vCPUs (AMD EPYC, Intel Xeon)."]}